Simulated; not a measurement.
{"formula": "NiCuAu4", "space_group": "C2/m", "property": "magnetic ground state among collinear orders", "method": {"name": "r²SCAN", "program": "dft", "known_error": "On metals of V to Ni other than oxides and halides in our tests, it told rightly whether a magnet has a net moment or is an antiferromagnet in 82 of 96, made strong magnets' net moments 14% too large on average, and gave moments to 13 of 22 that have no magnetic order. Its competing phases and elements may have used any of our builds. Put on one zero, their energies agreed within 0.13 meV per atom in nine of ten, but about one magnetic run in fifty ended in another state."}, "notes": ["The moments are spins alone, and a site's is that within a sphere whose radius is about 0.4 of its atom's shortest bond.", "The values with spin–orbit coupling rest on a further run, with no atom moved and the spins started along c. All the others leave it out.", "Moments that are too large can reverse the polarisation's sign, as they do in iron.", "In our tests r²SCAN made most magnetic metals' net moments too large, a few by over half. A weak moment can be several times too large, and even a large one may not be real."], "caution": "Some of these results are doubtful; see the notes after them.", "structure": {"cell": {"a": 14.031, "b": 2.856, "c": 4.99, "beta": 110.29}, "sites": [["Ni", "2a", 0, 0, 0], ["Cu", "2d", 0, 0.5, 0.5], ["Au", "4i", 0.1565, 0, 0.8217], ["Au", "4i", 0.3443, 0, 0.6803]], "relaxed_in": "r²SCAN", "starting_structure": "a calculated one from the Alexandria database"}, "values": {"magnetic_order": "ferromagnetic", "kind_of_order_is_decided_in_this_method": false, "net_moment_μB_per_formula_unit": 0.59, "magnetisation_T": 0.073, "site_moments_μB": {"Ni": 0.66}, "spin_polarisation_at_fermi_level_percent": -23, "with_spin_orbit": {"sizes_of_spin_moments_μB": {"Ni": 0.68}, "net_spin_moment_μB_per_formula_unit": 0.68}, "without_it_on_the_same_k_points": {"sizes_of_spin_moments_μB": {"Ni": 0.7}, "net_spin_moment_μB_per_formula_unit": 0.69}, "list_of_orders": [{"order": "spins opposed in none of the Ni–Ni pairs at 2.85 Å, none at 4.98 Å and all at 7.18 Å", "energy_meV_per_magnetic_atom": -1.8}, {"order": "spins opposed in none of the Ni–Ni pairs at 2.85 Å, none at 4.98 Å and half at 7.18 Å", "energy_meV_per_magnetic_atom": -0.5}, {"order": "parallel spins", "energy_meV_per_magnetic_atom": 0}, {"order": "spins opposed in none of the Ni–Ni pairs at 2.85 Å, all at 4.98 Å and none at 7.18 Å", "energy_meV_per_magnetic_atom": 0.9}, {"order": "spins opposed in all of the Ni–Ni pairs at 2.85 Å, none at 4.98 Å and half at 7.18 Å (0.4 μB on Ni)", "energy_meV_per_magnetic_atom": 25}]}, "ground_state": {"method": "r²SCAN", "program": "dft", "energy_above_hull_meV_per_atom": 89}, "notes_on_the_results": {"notes": ["By their coarse meshes of k-points, the list's energies can be several meV off.", "The polarisation is averaged over about 0.1 eV, and is negative since it favours the minority spin.", "The magnetic order is undecided, since the lowest states are too close to rank with confidence. One of them has opposed spins and no net moment, and the values are for another.", "This is the lowest state found from ten collinear starts. The list's distances and energies, per Ni, are from rougher runs with fewer k-points, on the structure relaxed from parallel spins. With the two compared states relaxed and with the full k-points, the best other state lies 0.7 meV per Ni higher. The list leaves out further states, from +3.4 up."]}}